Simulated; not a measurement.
{"formula": "Cr5Ir6Al", "space_group": "Immm", "property": "plasma frequency and Fermi velocity", "method": {"name": "r²SCAN", "program": "The DFT code and BoltzTraP2 26.3.1", "known_error": "In our tests on 28 metals, its plasma frequencies missed the measured ones by 13% in the median and were mostly too high, most of all in the magnets Fe and FeSn, at 1.7 and 2.6 times the measured."}, "notes": ["BoltzTraP2 interpolated the bands from 5362 irreducible k-points. The sums over the Fermi surface are at 300 K, without spin–orbit coupling. The plasma frequency is Drude's, unscreened. All electrons are taken to have one mean free path λ, which isn't calculated. Correlations that make electrons heavier are left out.", "These are the figures of the magnetic order that is given, and can change much with that order.", "The remaining notes are on the crystal's structure and ground state.", "r²SCAN puts the magnetic metals Cr, Fe and Co too low in energy beside many of their compounds, so one that has been made can seem unstable, most of all where that element is among its competing phases.", "r²SCAN can give a metal moments that are too large, or that the real one lacks, and can choose the wrong order.", "r²SCAN's large moments on Cr made several metals' volumes over 5% too large in our tests."], "values": {"plasma_frequency_eV": 3.04, "rms_fermi_velocity_1e5_m_per_s": 2.64, "resistivity_times_mean_free_path_1e-16_ohm_m2": 15.1, "lowest_plasma_frequency_eV": 2.1, "highest_plasma_frequency_eV": 3.42, "resistivity_times_mean_free_path_along_best_axis_1e-16_ohm_m2": 11.9, "resistivity_times_mean_free_path_along_worst_axis_1e-16_ohm_m2": 32.2}, "structure": {"cell": {"a": 3.963, "b": 6.985, "c": 11.817}, "sites": [["Cr", "2a", 0, 0, 0], ["Cr", "4i", 0, 0, 0.3171], ["Cr", "4j", 0.5, 0, 0.1539], ["Ir", "4h", 0, 0.2267, 0.5], ["Ir", "8l", 0, 0.2629, 0.1673], ["Al", "2d", 0.5, 0, 0.5]], "relaxed_in": "r²SCAN", "starting_structure": "a calculated one from the Alexandria database"}, "ground_state": {"method": "r²SCAN", "program": "dft", "energy_above_hull_meV_per_atom": 25, "magnetic_order": "antiferromagnetic"}, "notes_on_the_results": {"notes": ["The plasma frequency is 3.42 eV along a, 3.42 along b and 2.10 along c, with a root mean square of 3.04. On their own k-mesh, these sums have 0.69 states per eV and atom at the Fermi level.", "The resistivity times λ is 11.9 × 10⁻¹⁶ Ω m² along a, 12.0 along b and 32.2 along c, with a harmonic mean of 15.1."]}, "run_times": {"this_property": ["r²SCAN single point with band energies, 44 runs (24 atoms, 270 k-points, spin-polarised): from 31 s (bands at 50 k-points) to 4.2 min (bands at 268 k-points) on 16 vCPUs, summing to 1.7 h.", "BoltzTraP2, band interpolation and Boltzmann transport, 5 runs (24 atoms): from 6 s (34 bands, 50 irreducible k-points) to 30 s (36 bands, 1,938 irreducible k-points) on 4 vCPUs (AMD EPYC), summing to 58 s.", "BoltzTraP2, band interpolation and Boltzmann transport (24 atoms, 36 bands, 5,362 irreducible k-points): 2.1 min on 32 vCPUs (AMD EPYC).", "Together these used 28 vCPU-hours."]}}